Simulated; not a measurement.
{"formula": "CsIF4", "space_group": "I4/mcm", "property": "relaxed structure and formation energy", "method": {"name": "r²SCAN", "program": "dft", "known_error": "On oxides and halides in our tests, it missed measured formation enthalpies by 0.07 eV per atom and volumes by 1% on average. Its competing phases and elements may have used any of our builds. Put on one zero, their energies agreed within 0.13 meV per atom in nine of ten, but about one magnetic run in fifty ended in another state."}, "notes": ["A learned potential took the relaxation's first steps, and DFT finished it. No distortion of lower symmetry was looked for, except any that an order of spins or orbitals brings, so the crystal may be unstable against one.", "The values with spin–orbit coupling rest on a further run, with no atom moved. All the others leave it out.", "The hull is built from a list of measured and predicted phases of these elements, in the same method. Most of those were relaxed by a learned potential and then loosely by DFT, which in a few left the potential's cell as it was.", "The formation energy is relative to bcc Cs, solid I₂ and F₂ molecules.", "The gap of a halide in r²SCAN is typically 25 to 35% too narrow, by our tests."], "values": {"formation_energy_eV_per_atom": -2.051, "energy_above_hull_meV_per_atom": 0, "cohesive_energy_eV_per_atom": 2.96, "band_gap_eV": 3.61, "gap_is_direct": false, "least_direct_gap_eV": 3.68, "density_g_per_cm3": 3.88, "volume_Å3_per_atom": 23.94, "magnetic_order": "none", "formation_energy_with_spin_orbit_eV_per_atom": -2.051, "band_gap_with_spin_orbit_eV": 3.56, "least_direct_gap_with_spin_orbit_eV": 3.62, "dimensions_of_bonding": 3, "is_polar": false, "nearest_neighbours_Å": {"I–F": 2.04, "Cs–F": 3.07}, "neighbours": {"Cs": "8 F at 3.07 Å [CsF₈ square antiprism]", "I": "4 F at 2.04 Å [IF₄ square]", "F": "1 I at 2.04 Å and 2 Cs at 3.07 Å"}, "lowest_mixture_of_other_formulas": [{"formula": "Cs2IF7", "space_group": "C2/c", "share_of_atoms": 0.8, "formation_energy_eV_per_atom": -2.253, "structure_is_from": "Alexandria"}, {"formula": "CsI3F16", "space_group": "P-43n", "share_of_atoms": 0.133, "formation_energy_eV_per_atom": -1.858, "structure_is_from": "the Materials Project"}, {"formula": "I2", "share_of_atoms": 0.067}], "energy_above_that_mixture_meV_per_atom": -1}, "structure": {"cell": {"a": 6.83, "c": 12.318}, "sites": [["Cs", "4a", 0, 0, 0.25], ["I", "4d", 0, 0.5, 0], ["F", "16l", 0.1487, 0.6487, 0.1175]], "relaxed_in": "r²SCAN", "before_relaxation": {"source": "a calculated one, made by putting other elements into a structure from the Materials Project or the Crystallography Open Database and relaxing it with the learned potential PET-OMat", "space_group": "I4/mcm", "cell": {"a": 6.918, "c": 12.606}, "sites": [["Cs", "4a", 0, 0, 0.25], ["I", "4d", 0, 0.5, 0], ["F", "16l", 0.1482, 0.6482, 0.116]]}}, "notes_on_the_results": {"notes": ["Another structure of this formula, one built by analogy with a form of CsBrF₄, in space group Immm, lies 1 meV per atom above the crystal, which counts as a tie, and its volume is about 11% smaller.", "The relaxed crystal is itself among the listed phases, one from OQMD.", "No moments survive from a start with parallel spins.", "The band gap is indirect, from Γ to the zone-boundary point k = (0, 0, 1). The least direct gap lies at the zone-boundary point k = (0, 0, 1). Here k is in the reciprocal axes of the conventional cell."]}, "run_times": {"relaxation_and_ground_state": ["The learned potential PET-MAD, first guess at the structure, which DFT may not use (12 atoms): 15 s on 4 vCPUs (AMD EPYC).", "r²SCAN single point, 3 runs (12 atoms): from 6 s (3×3×3 k-mesh) to 11 s (147 k-points) on 4 vCPUs (Intel Xeon), summing to 28 s.", "r²SCAN relaxation (12 atoms, 32 k-points, 6 steps): 22 s on 4 vCPUs (Intel Xeon).", "r²SCAN single point with band energies, 2 runs (12 atoms, 32 k-points): 9 s (bands at 6 k-points) and 12 s (bands at 40 k-points) on 4 vCPUs (Intel Xeon).", "r²SCAN+SOC single point with band energies (12 atoms, 3×3×3 k-mesh, bands at 8 k-points): 3 s on 16 vCPUs (AMD EPYC).", "Together these used 6.5 vCPU-minutes."]}}